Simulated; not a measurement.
{"series": "The open step along [11-2] between (111) terraces, on the (597) faces of fluorite crystals", "what_changes": "the crystal", "about": "These values are gathered from the members' own records, and the series may have further members that aren't given here. A pair of members is compared in the methods that have both. The methods disagree on it if two put it in opposite orders, each by more than any stated margin, and it's otherwise too close to tell if one is within that margin. Signs are counted likewise. A percentage is null where the mean size is within the margin. Agreement between methods doesn't show that they're right.", "quantities": [{"quantity": "the step's energy, in meV/Å, with its lowest ending and the chemical potentials midway", "methods_and_checks": ["Single points in VASP on PBEsol's structures, each stretched to the method's own bulk lattice, at 0 K and with no reconstruction. The slabs are about 18 Å thick, with 0.3 eV of smearing. The method missed our check against 13 measured step energies: r²SCAN+rVV10 was within 20% on Cu, Ag, Pt and Pb, but far off on TiN(111) and Nb(110). Its dipoles were 28% and 76% under two measured ones."], "members": [{"member": "CoSi₂", "note": "Of the first ending: The thinner slab moves PBEsol's dipole of 0.259 debye by 0.079, so the dipoles are only rough.", "r²SCAN+rVV10": 210.1, "PBEsol": 206.0, "RPBE": 182.9, "LDA": 217.5}, {"member": "NiSi₂", "r²SCAN+rVV10": 161.9, "PBEsol": 168.0, "RPBE": 125.8, "LDA": 177.0}], "agreement": {"margin": 3.0, "all methods": {"on_each_member's_sign": {"agree": 2, "disagree": 0}, "on_each_pair's_order": {"agree": 1, "disagree": 0}}, "PBEsol against r²SCAN+rVV10": {"on_each_member's_sign": {"agree": 2, "disagree": 0}, "on_each_pair's_order": {"agree": 1, "disagree": 0}, "mean_difference": 1.0, "mean_absolute_difference_as_percent_of_the_mean_size": 2.7, "mean_absolute_difference_in_changes_between_members_as_percent_of_their_mean_size": 21.2}, "RPBE against r²SCAN+rVV10": {"on_each_member's_sign": {"agree": 2, "disagree": 0}, "on_each_pair's_order": {"agree": 1, "disagree": 0}, "mean_difference": -31.6, "mean_absolute_difference_as_percent_of_the_mean_size": 17.0, "mean_absolute_difference_in_changes_between_members_as_percent_of_their_mean_size": 18.5}, "LDA against r²SCAN+rVV10": {"on_each_member's_sign": {"agree": 2, "disagree": 0}, "on_each_pair's_order": {"agree": 1, "disagree": 0}, "mean_difference": 11.2, "mean_absolute_difference_as_percent_of_the_mean_size": 6.0, "mean_absolute_difference_in_changes_between_members_as_percent_of_their_mean_size": 16.0}}}, {"quantity": "the step's dipole, in debye for each period, with its lowest ending and the chemical potentials midway", "methods_and_checks": ["Single points in VASP on PBEsol's structures, each stretched to the method's own bulk lattice, at 0 K and with no reconstruction. The slabs are about 18 Å thick, with 0.3 eV of smearing. The method missed our check against 13 measured step energies: r²SCAN+rVV10 was within 20% on Cu, Ag, Pt and Pb, but far off on TiN(111) and Nb(110). Its dipoles were 28% and 76% under two measured ones."], "members": [{"member": "CoSi₂", "note": "Of the first ending: The thinner slab moves PBEsol's dipole of 0.259 debye by 0.079, so the dipoles are only rough.", "r²SCAN+rVV10": 0.328, "PBEsol": 0.259, "RPBE": 0.249, "LDA": 0.249}, {"member": "NiSi₂", "r²SCAN+rVV10": -0.454, "PBEsol": -0.469, "RPBE": -0.371, "LDA": -0.514}], "agreement": {"margin": 0.02, "all methods": {"on_each_member's_sign": {"agree": 2, "disagree": 0}, "on_each_pair's_order": {"agree": 1, "disagree": 0}}, "PBEsol against r²SCAN+rVV10": {"on_each_member's_sign": {"agree": 2, "disagree": 0}, "on_each_pair's_order": {"agree": 1, "disagree": 0}, "mean_difference": -0.042, "mean_absolute_difference_as_percent_of_the_mean_size": 10.7, "mean_absolute_difference_in_changes_between_members_as_percent_of_their_mean_size": 6.9}, "RPBE against r²SCAN+rVV10": {"on_each_member's_sign": {"agree": 2, "disagree": 0}, "on_each_pair's_order": {"agree": 1, "disagree": 0}, "mean_difference": 0.002, "mean_absolute_difference_as_percent_of_the_mean_size": 20.7, "mean_absolute_difference_in_changes_between_members_as_percent_of_their_mean_size": 20.7}, "LDA against r²SCAN+rVV10": {"on_each_member's_sign": {"agree": 2, "disagree": 0}, "on_each_pair's_order": {"agree": 1, "disagree": 0}, "mean_difference": -0.0695, "mean_absolute_difference_as_percent_of_the_mean_size": 17.8, "mean_absolute_difference_in_changes_between_members_as_percent_of_their_mean_size": 2.4}}}]}